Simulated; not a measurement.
{"formula": "Y4ScRu5", "space_group": "P4/mmm", "property": "optical response and colour of a metal", "method": {"name": "r²SCAN", "program": "dft", "known_error": "In our tests on 21 metals, its reflectance near 633 nm missed the measured one by 4 percentage points in the median, but by 19 to 28 in copper, TiN and AuAl₂, and in an earlier test by 38 in VN."}, "notes": ["The spectrum is that of independent particles, without local fields or spin–orbit coupling. The free electrons' damping isn't calculated, but taken as 0.1 eV. The transitions between bands are smeared by 0.1 eV, and their lifetimes, which would smooth peaks and dips, are left out.", "A reflectance is a flat surface's at normal incidence, and the colour is that of its mirror reflection in daylight. They and ε are means over polarisations. The film is free-standing and has that mean ε, and the sunlight is AM1.5G. The sphere is far smaller than the wavelength, and a value for a range is a mean over photon energy. The dip is the lowest clear local minimum from 390 to 750 nm, and its place is only rough.", "The lowest plasmon is taken as the first energy at which ε₁ rises through zero with an ε₂ under 2, or under 5 if that zero is sharp. The strongest peak of energy loss can lie far higher. Over 8 eV ε₁ often grazes zero, so the plasmon can be many eV wide, and another zero could have counted. Its energy hasn't been tested against measurement."], "values": {"unscreened_plasma_energy_of_free_electrons_eV": 6.53, "least_unscreened_plasma_energy_over_polarisations_eV": 5.97, "polarisation_of_plasmon_and_onset": "across c", "lowest_plasmon_eV": 10.87, "interband_onset_eV": null, "reflectance_percent": {"450 nm": 35, "550 nm": 43, "633 nm": 44, "650 nm": 44}, "permittivity_at_633_nm": {"ε1": 0.31, "ε2": 12}, "dip_in_reflectance": {"wavelength_nm": 430, "reflectance_percent": 35}, "interband_ε2": {"0.5 eV": 27, "0.75 eV": 9.7, "1 eV": 5.0, "1.25 eV": 7.8, "1.5 eV": 8.5, "2 eV": 11, "3 eV": 9.4, "5 eV": 11}, "colour_CIELAB": {"L*": 71, "a*": -1, "b*": 9, "C*": 9}, "sunlight_absorbed_by_an_opaque_piece_percent": 40, "daylight_through_a_10_nm_film_percent": 38, "width_of_hyperbolic_range_eV": 0.0, "absorption_of_a_small_sphere_in_water_um2_per_um3": {"400 to 700 nm": 19, "700 to 1350 nm": 8.7}, "mean_interband_ε2_from_800_to_2500_nm": 10}, "structure": {"cell": {"a": 3.35, "c": 16.801}, "sites": [["Y", "2g", 0, 0, 0.1944], ["Y", "2g", 0, 0, 0.3981], ["Sc", "1a", 0, 0, 0], ["Ru", "1d", 0.5, 0.5, 0.5], ["Ru", "2h", 0.5, 0.5, 0.091], ["Ru", "2h", 0.5, 0.5, 0.2961]], "relaxed_in": "r²SCAN", "starting_structure": "a calculated one from the Alexandria database"}, "ground_state": {"method": "r²SCAN", "program": "dft", "energy_above_hull_meV_per_atom": 46, "magnetic_order": "none"}, "notes_on_the_results": {"notes": ["The free electrons' plasma energy is 6.53 eV (6.8 across c and 6.0 along c). The plasmon is given for light polarised across c, where the crystal conducts best. That polarisation's ε₁ first rises through zero at 1.87 eV, but with an ε₂ of 10 that is too damped to count as a plasmon. The lowest zero that is sharp, or has little loss, is the plasmon at 10.87 eV.", "Up to 8 eV, the mean ε₂ of the transitions between bands has local peaks of 11 at 2.1 eV and 21 at 4.0 eV. For light polarised across c, the ε₂ of the transitions between bands is already over 1 at 0.3 eV, the lowest energy that is looked at, so no onset is given. A clear window, in which it stays under 1 just above the plasmon, is looked for only where the plasmon lies under 5 eV.", "At 633 nm, by axis, ε is 0.70 + 11i across c and −0.45 + 12i along c. Depending on the polarisation, it reflects 43% across c and 45% along c, a contrast of 2 points.", "Between 0.5 and 5 eV, a small sphere of it in water absorbs with its most prominent peak at 2.52 eV, where its cross-section for each volume is 21 μm² per μm³ and ε is 2.1 + 9.3i. By 5 eV that cross-section has risen further, to 48. The sphere's plasmon needs ε₁ near −3.5 and a small ε₂.", "From 1.87 eV to 2.21 eV, ε₁ is negative for one polarisation and positive for another, and that is the widest of several such stretches. But to count as hyperbolic it has to be larger in size than ε₂ in both, and no such range is 0.05 eV wide. Within that stretch it comes nearest at 1.93 eV, where ε is 0.57 + 11i across c and −0.60 + 11i along c."]}, "run_times": {"this_property": ["r²SCAN single point with independent-particle optics (10 atoms, 324 k-points, 162-point k-mesh for the optics, 175 bands, k·p interpolation between the k-points): 1.8 min on 4 vCPUs (AMD EPYC)."]}}